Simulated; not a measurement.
{"material": "amorphous Nb₀.₅Zr₀.₅O₁.₃₇N₀.₅₉ on monolayer WSe₂", "family": "amorphous insulators on monolayer channels", "design": {"channel": "WSe2", "host": "Nb", "guest": "Zr", "share": 0.5, "nitrogen": 0.3}, "what": "one periodic stack of amorphous Nb₀.₅Zr₀.₅O₁.₃₇N₀.₅₉ and monolayer WSe₂, with two interfaces", "formula": "Nb20W12Zr20H8N24O58Se24", "method": "A stack is periodic, with one perfect trigonal prismatic sheet of 12 formula units between the two faces of a film of the insulator. The film was melted and quenched alone by the learned potential PET-MAD, with every mass set to 25 u, and four hydrogens on each face, which extra anions balance (two H₂O in an oxide). Restraints kept it within 21 Å, the anions apart, and each hydrogen on an anion near its face. That potential, with D3's dispersion, laid the sheet on the film and set the stack's height. Then r²SCAN+rVV10 relaxed its atoms for up to about eight steps at Γ, and r²SCAN at one other k-point lined up the sheet and the film's middle by the potentials at their atoms. The insulator's edges are medians over 6 cells of the glass alone, which PET-MAD quenched and r²SCAN relaxed. They are from PBE0 with 1/ε∞ of exact exchange, in one snapshot of PET-MAD's zero-point and 300 K vibrations. The sheet is cut from the 2H crystal, as r²SCAN+rVV10 relaxes that. Its edges are the free sheet's in HSE06, each moved as spin–orbit coupling moves r²SCAN's. The code is our DFT code, but for the crystal, the spin–orbit shifts and the glass's ε∞, which are VASP's.", "check_against_measurements": {"summary": "This method failed its check, against 20 barriers for holes by photoemission on MoS₂ and WS₂ of one or more layers. A change of insulator was 1.31 eV off (root mean square), where 0.5 was allowed and predicting no change gives 1.28. The values were 1.0 eV off, and the worst, one each of TiO₂ and ZnO, 2.5 eV. Three changes of channel on silica were 0.95 eV off, against 0.57. Six conduction edges by internal photoemission were from 0.4 eV too low to 1.4 eV too high. These figures are from before hydrogen was tethered to the anions in the melt. The channel's gap, which the barrier for electrons subtracts, is unchecked, as are the density, the permittivity and the bonds.", "properties": {}}, "caveats": ["The barriers rest on the dipoles of the film's faces, which the potential and the assumed amount of hydrogen set, and the standard errors leave that out. The potential feels no long-range field, and nothing keeps a film unpolarised. So a stack's barriers are for the film's middle, between faces whose own can differ by 2 eV. An insulator that is grown on a sheet may meet it quite differently, and its screening of the sheet's gap isn't included.", "A stack has a gap if r²SCAN gives it over 0.3 eV at its one k-point. The others are averaged in, and the mean is unsound if they are the majority.", "By our own rule, a cell is partly crystallised if its cations' strongest Bragg peak is over half a perfect crystal's. Glassy ones have 0.15 to 0.4 of it, and some lie between.", "The hybrid's gaps of these glasses can miss those of real films by about 2 eV either way. Silica's is 9.9 eV against a measured 8.9 (Afanas'ev and Stesmans, 2000).", "The quick quench leaves defects in some films, such as molecules of water, or silicon with under four anions."], "this_stack": {"electron_barrier_ev": -0.586, "hole_barrier_ev": 2.222, "r2scan_gap_at_one_k_point_ev": 1.086}, "mean_of_all_stacks": {"electron_barrier_ev": -0.256, "hole_barrier_ev": 1.893, "percent_with_a_gap": 100.0}, "partly_crystallised": false, "strongest_bragg_peak_of_the_cations": 0.2, "closest_pair_across_without_hydrogen": {"atoms": "Se–O", "angstrom": 2.82}, "hydrogens_on_no_anion": 0, "oxygens_with_two_or_more_hydrogens": 0, "quench_ps": 13.8, "structure_from_learned_potential": {"lattice_angstrom": [[11.424, 0.0, 0.0], [-5.712, 9.894, 0.0], [0.0, 0.0, 23.876]], "sites_fractional": [["W", 0.1494, 0.6802, 0.062], ["Se", 0.8155, 0.3461, 0.9917], ["Se", 0.8183, 0.346, 0.1291], ["W", 0.3161, 0.0135, 0.0631], ["Se", 0.9836, 0.6802, 0.9918], ["Se", 0.982, 0.679, 0.132], ["W", 0.1499, 0.1799, 0.0616], ["Se", 0.8181, 0.8475, 0.9911], ["Se", 0.8157, 0.8468, 0.1311], ["W", 0.3161, 0.5138, 0.0611], ["Se", 0.9838, 0.1787, 0.9915], ["Se", 0.9835, 0.1805, 0.1305], ["W", 0.4813, 0.8456, 0.061], ["Se", 0.1502, 0.5147, 0.9915], ["Se", 0.1493, 0.5124, 0.131], ["W", 0.4816, 0.3471, 0.0618], ["Se", 0.1509, 0.0129, 0.9925], ["Se", 0.1483, 0.0132, 0.1321], ["W", 0.6492, 0.6822, 0.0602], ["Se", 0.3162, 0.3464, 0.9917], ["Se", 0.3152, 0.3476, 0.1313], ["W", 0.8177, 0.0132, 0.0611], ["Se", 0.4818, 0.6805, 0.9907], ["Se", 0.4827, 0.6803, 0.1307], ["W", 0.6486, 0.1797, 0.0615], ["Se", 0.3153, 0.8476, 0.9926], ["Se", 0.3163, 0.8457, 0.1319], ["W", 0.8169, 0.5145, 0.0614], ["Se", 0.4817, 0.1795, 0.9926], ["Se", 0.4844, 0.1829, 0.1327], ["W", 0.983, 0.8463, 0.0619], ["Se", 0.6495, 0.5128, 0.9924], ["Se", 0.6487, 0.5174, 0.129], ["W", 0.9848, 0.3464, 0.0605], ["Se", 0.6492, 0.0134, 0.9917], ["Se", 0.6497, 0.0117, 0.1297], ["N", 0.7768, 0.2354, 0.577], ["N", 0.2512, 0.3152, 0.4871], ["N", 0.7345, 0.8078, 0.4127], ["Zr", 0.1004, 0.4506, 0.3193], ["O", 0.2832, 0.5537, 0.6285], ["O", 0.0604, 0.6078, 0.2866], ["Zr", 0.3891, 0.435, 0.3301], ["Nb", 0.8025, 0.9194, 0.4857], ["Nb", 0.9963, 0.6596, 0.7901], ["O", 0.8977, 0.3218, 0.4607], ["O", 0.4599, 0.0083, 0.5412], ["Nb", 0.8995, 0.6425, 0.6405], ["N", 0.6486, 0.8033, 0.2871], ["N", 0.3396, 0.8061, 0.6446], ["O", 0.4621, 0.6377, 0.3631], ["Nb", 0.9334, 0.2134, 0.5829], ["N", 0.491, 0.3369, 0.7749], ["Zr", 0.2851, 0.2664, 0.7526], ["Nb", 0.8565, 0.4816, 0.2773], ["Zr", 0.2259, 0.1611, 0.6187], ["O", 0.3519, 0.9798, 0.4321], ["O", 0.9781, 0.5018, 0.814], ["O", 0.4213, 0.9732, 0.7522], ["O", 0.6354, 0.5585, 0.6145], ["Zr", 0.1037, 0.4082, 0.8132], ["O", 0.971, 0.4668, 0.6631], ["N", 0.163, 0.7218, 0.7346], ["O", 0.5855, 0.7936, 0.6553], ["O", 0.2669, 0.0103, 0.66], ["O", 0.5899, 0.4927, 0.8687], ["Zr", 0.2526, 0.886, 0.5885], ["N", 0.8484, 0.5938, 0.7222], ["N", 0.9347, 0.3638, 0.2599], ["O", 0.6453, 0.7186, 0.8124], ["O", 0.4332, 0.749, 0.7471], ["O", 0.8152, 0.9255, 0.7236], ["O", 0.8496, 0.0772, 0.2481], ["Zr", 0.56, 0.278, 0.2633], ["Zr", 0.317, 0.6335, 0.418], ["O", 0.8842, 0.0366, 0.5585], ["O", 0.8572, 0.5719, 0.564], ["O", 0.7238, 0.4428, 0.2252], ["Zr", 0.2962, 0.0764, 0.3752], ["O", 0.4527, 0.8783, 0.8717], ["N", 0.8842, 0.1389, 0.6563], ["Zr", 0.4685, 0.3602, 0.5143], ["Nb", 0.0896, 0.9, 0.4915], ["Nb", 0.5098, 0.0038, 0.4642], ["O", 0.4596, 0.379, 0.2669], ["O", 0.1084, 0.2211, 0.7944], ["O", 0.6873, 0.0014, 0.4739], ["O", 0.0237, 0.8653, 0.7376], ["Nb", 0.6173, 0.8326, 0.3662], ["O", 0.632, 0.1679, 0.4299], ["N", 0.1859, 0.9139, 0.325], ["Zr", 0.9641, 0.12, 0.7347], ["N", 0.1482, 0.9958, 0.5587], ["N", 0.9505, 0.104, 0.4511], ["O", 0.2373, 0.5894, 0.8447], ["O", 0.9169, 0.2613, 0.7541], ["N", 0.8626, 0.7839, 0.6314], ["O", 0.3295, 0.4425, 0.7984], ["O", 0.6266, 0.5559, 0.4893], ["N", 0.7249, 0.341, 0.3238], ["O", 0.1518, 0.0516, 0.4367], ["N", 0.8888, 0.8005, 0.4974], ["Nb", 0.7281, 0.6671, 0.5512], ["O", 0.0103, 0.7522, 0.419], ["O", 0.5965, 0.4878, 0.3721], ["O", 0.1279, 0.1367, 0.6944], ["O", 0.4081, 0.2239, 0.5809], ["N", 0.7791, 0.467, 0.4392], ["N", 0.1687, 0.8268, 0.8225], ["O", 0.4696, 0.1852, 0.3344], ["O", 0.2959, 0.6083, 0.4972], ["N", 0.5979, 0.5726, 0.7257], ["Zr", 0.8017, 0.2673, 0.6895], ["O", 0.1319, 0.2602, 0.5908], ["O", 0.6087, 0.0747, 0.663], ["Zr", 0.579, 0.1943, 0.5969], ["Nb", 0.2033, 0.9173, 0.7347], ["Zr", 0.2321, 0.4561, 0.551], ["O", 0.1681, 0.4814, 0.7291], ["Nb", 0.8364, 0.1682, 0.4185], ["Nb", 0.6595, 0.4219, 0.7221], ["Zr", 0.7802, 0.9118, 0.6308], ["O", 0.6313, 0.326, 0.5304], ["O", 0.1718, 0.7996, 0.5136], ["Nb", 0.8157, 0.183, 0.2887], ["Nb", 0.6288, 0.346, 0.3968], ["O", 0.0862, 0.7266, 0.6278], ["Zr", 0.4689, 0.5496, 0.65], ["O", 0.0297, 0.4072, 0.5532], ["O", 0.1683, 0.6344, 0.3766], ["N", 0.6853, 0.8059, 0.5501], ["O", 0.4729, 0.8385, 0.4182], ["O", 0.9987, 0.3109, 0.8804], ["Nb", 0.1597, 0.5917, 0.6774], ["Zr", 0.7957, 0.6509, 0.4159], ["O", 0.2617, 0.241, 0.3613], ["Nb", 0.0786, 0.7407, 0.3469], ["Nb", 0.501, 0.1645, 0.7899], ["Nb", 0.5196, 0.5341, 0.8033], ["Nb", 0.486, 0.8812, 0.6897], ["N", 0.6817, 0.2757, 0.7566], ["Nb", 0.1467, 0.2348, 0.4271], ["O", 0.3564, 0.3524, 0.6741], ["O", 0.8733, 0.7051, 0.8224], ["Zr", 0.789, 0.7448, 0.7537], ["N", 0.9532, 0.2548, 0.3552], ["O", 0.7064, 0.0288, 0.3553], ["O", 0.5219, 0.1487, 0.8609], ["O", 0.2576, 0.4611, 0.2832], ["O", 0.6284, 0.1321, 0.2488], ["Zr", 0.8377, 0.4042, 0.5215], ["Zr", 0.3264, 0.7696, 0.8126], ["O", 0.2875, 0.0919, 0.7756], ["O", 0.4148, 0.4727, 0.5684], ["O", 0.4576, 0.2656, 0.4407], ["N", 0.676, 0.3539, 0.6527], ["N", 0.8718, 0.6538, 0.3269], ["O", 0.2142, 0.4284, 0.3927], ["H", 0.7195, 0.8818, 0.2636], ["H", 0.6092, 0.0683, 0.2185], ["H", 0.5901, 0.7215, 0.2629], ["H", 0.8388, 0.7055, 0.3024], ["H", 0.4926, 0.9752, 0.8761], ["H", 0.1634, 0.881, 0.8552], ["H", 0.9305, 0.3283, 0.8949], ["H", 0.6744, 0.5677, 0.8816]]}, "structure_after_r2scan": {"lattice_angstrom": [[11.424, 0.0, 0.0], [-5.712, 9.894, 0.0], [0.0, 0.0, 23.876]], "sites_fractional": [["W", 0.1501, 0.6963, 0.0602], ["Se", 0.8165, 0.3624, 0.9894], ["Se", 0.8207, 0.3625, 0.1277], ["W", 0.3174, 0.0299, 0.0616], ["Se", 0.9839, 0.6966, 0.99], ["Se", 0.9827, 0.6948, 0.1305], ["W", 0.1511, 0.1965, 0.0605], ["Se", 0.8191, 0.8642, 0.9893], ["Se", 0.8167, 0.8633, 0.1299], ["W", 0.3172, 0.5301, 0.0593], ["Se", 0.9857, 0.1944, 0.9898], ["Se", 0.9849, 0.1974, 0.13], ["W", 0.4817, 0.8618, 0.059], ["Se", 0.151, 0.5309, 0.9892], ["Se", 0.1501, 0.5285, 0.1295], ["W", 0.4834, 0.3645, 0.0608], ["Se", 0.1517, 0.0293, 0.9909], ["Se", 0.1494, 0.0294, 0.1309], ["W", 0.6502, 0.6991, 0.0589], ["Se", 0.3175, 0.3628, 0.9899], ["Se", 0.3166, 0.3646, 0.1304], ["W", 0.8194, 0.0301, 0.0597], ["Se", 0.4826, 0.6967, 0.9885], ["Se", 0.4831, 0.6966, 0.1294], ["W", 0.6503, 0.1966, 0.0599], ["Se", 0.3154, 0.8643, 0.9902], ["Se", 0.317, 0.8616, 0.1306], ["W", 0.8172, 0.5299, 0.0598], ["Se", 0.4827, 0.197, 0.9912], ["Se", 0.4858, 0.1991, 0.1318], ["W", 0.9835, 0.8624, 0.0605], ["Se", 0.65, 0.5304, 0.9906], ["Se", 0.6511, 0.535, 0.1287], ["W", 0.9855, 0.3621, 0.0586], ["Se", 0.6509, 0.0301, 0.9898], ["Se", 0.6501, 0.0273, 0.128], ["N", 0.7813, 0.2379, 0.5797], ["N", 0.2547, 0.3134, 0.4884], ["N", 0.734, 0.8055, 0.413], ["Zr", 0.0968, 0.4466, 0.3195], ["O", 0.2857, 0.5496, 0.6307], ["O", 0.0582, 0.6015, 0.2871], ["Zr", 0.3858, 0.4324, 0.3305], ["Nb", 0.8048, 0.9177, 0.4854], ["Nb", 0.9944, 0.656, 0.7906], ["O", 0.8951, 0.3163, 0.4621], ["O", 0.4606, 0.0029, 0.5411], ["Nb", 0.8981, 0.6443, 0.642], ["N", 0.6498, 0.793, 0.289], ["N", 0.3382, 0.802, 0.6444], ["O", 0.4593, 0.6336, 0.3648], ["Nb", 0.9372, 0.2113, 0.5832], ["N", 0.489, 0.3253, 0.7736], ["Zr", 0.2838, 0.2603, 0.754], ["Nb", 0.8545, 0.4784, 0.2763], ["Zr", 0.2279, 0.1574, 0.6202], ["O", 0.3521, 0.9785, 0.4331], ["O", 0.9742, 0.4973, 0.8135], ["O", 0.421, 0.9669, 0.7515], ["O", 0.6429, 0.5605, 0.6163], ["Zr", 0.0987, 0.401, 0.8152], ["O", 0.9737, 0.4614, 0.6641], ["N", 0.1631, 0.7152, 0.7365], ["O", 0.5829, 0.7843, 0.6554], ["O", 0.268, 0.0079, 0.6594], ["O", 0.6163, 0.479, 0.8618], ["Zr", 0.2495, 0.8798, 0.5889], ["N", 0.8494, 0.5918, 0.7231], ["N", 0.9298, 0.3568, 0.2601], ["O", 0.642, 0.7102, 0.8157], ["O", 0.4282, 0.7388, 0.7455], ["O", 0.8103, 0.9208, 0.7249], ["O", 0.8474, 0.069, 0.2487], ["Zr", 0.5597, 0.2771, 0.2623], ["Zr", 0.3122, 0.6277, 0.4195], ["O", 0.8791, 0.0327, 0.5586], ["O", 0.8573, 0.5702, 0.5656], ["O", 0.7214, 0.437, 0.2235], ["Zr", 0.2981, 0.0742, 0.3747], ["O", 0.4556, 0.8737, 0.8689], ["N", 0.8902, 0.1379, 0.6569], ["Zr", 0.4689, 0.3559, 0.5155], ["Nb", 0.0907, 0.8977, 0.4911], ["Nb", 0.5087, 0.9982, 0.4641], ["O", 0.4595, 0.3762, 0.2688], ["O", 0.1069, 0.2171, 0.7956], ["O", 0.6842, 0.9921, 0.4703], ["O", 0.0228, 0.8597, 0.7361], ["Nb", 0.6151, 0.8284, 0.3668], ["O", 0.6321, 0.1632, 0.4299], ["N", 0.1874, 0.909, 0.3254], ["Zr", 0.9631, 0.115, 0.7363], ["N", 0.1494, 0.9952, 0.5581], ["N", 0.9506, 0.1023, 0.452], ["O", 0.234, 0.5818, 0.8456], ["O", 0.9163, 0.2567, 0.7543], ["N", 0.8639, 0.787, 0.6314], ["O", 0.3346, 0.4346, 0.8025], ["O", 0.6245, 0.5517, 0.4905], ["N", 0.7247, 0.3429, 0.3241], ["O", 0.1556, 0.0506, 0.4369], ["N", 0.8874, 0.7969, 0.4978], ["Nb", 0.7284, 0.6656, 0.5509], ["O", 0.0103, 0.7501, 0.419], ["O", 0.6001, 0.4877, 0.3741], ["O", 0.1281, 0.1323, 0.6956], ["O", 0.4106, 0.2203, 0.582], ["N", 0.7793, 0.4634, 0.4398], ["N", 0.1709, 0.8244, 0.8213], ["O", 0.4724, 0.1839, 0.3353], ["O", 0.2996, 0.6073, 0.4992], ["N", 0.5985, 0.5659, 0.7282], ["Zr", 0.8055, 0.2643, 0.6885], ["O", 0.1324, 0.2575, 0.5926], ["O", 0.6093, 0.0661, 0.6617], ["Zr", 0.58, 0.1884, 0.5966], ["Nb", 0.2024, 0.9116, 0.7345], ["Zr", 0.2362, 0.454, 0.5526], ["O", 0.1678, 0.4732, 0.7309], ["Nb", 0.8334, 0.1661, 0.4182], ["Nb", 0.661, 0.4121, 0.7248], ["Zr", 0.7771, 0.9099, 0.6313], ["O", 0.6334, 0.321, 0.531], ["O", 0.1701, 0.7957, 0.5138], ["Nb", 0.8103, 0.1735, 0.2875], ["Nb", 0.6281, 0.3425, 0.3974], ["O", 0.0855, 0.725, 0.6298], ["Zr", 0.4732, 0.5464, 0.6524], ["O", 0.0339, 0.4053, 0.5528], ["O", 0.1621, 0.627, 0.3782], ["N", 0.6828, 0.8017, 0.5494], ["O", 0.4668, 0.8325, 0.4174], ["O", 0.9829, 0.3051, 0.8792], ["Nb", 0.1615, 0.5856, 0.6798], ["Zr", 0.7946, 0.6459, 0.416], ["O", 0.2608, 0.2376, 0.3618], ["Nb", 0.0757, 0.7361, 0.3464], ["Nb", 0.5, 0.1554, 0.7903], ["Nb", 0.5247, 0.5252, 0.806], ["Nb", 0.4846, 0.875, 0.6897], ["N", 0.6831, 0.2664, 0.7578], ["Nb", 0.1475, 0.2311, 0.4287], ["O", 0.3574, 0.3479, 0.6756], ["O", 0.8779, 0.7088, 0.8236], ["Zr", 0.7873, 0.7421, 0.7558], ["N", 0.9482, 0.2516, 0.3558], ["O", 0.7027, 0.0242, 0.3544], ["O", 0.5198, 0.1411, 0.8612], ["O", 0.2551, 0.457, 0.2842], ["O", 0.6257, 0.1283, 0.2494], ["Zr", 0.8415, 0.4049, 0.523], ["Zr", 0.3248, 0.7608, 0.8126], ["O", 0.2842, 0.083, 0.776], ["O", 0.4187, 0.4691, 0.5706], ["O", 0.4583, 0.2628, 0.4413], ["N", 0.6718, 0.3469, 0.6546], ["N", 0.8712, 0.6505, 0.3258], ["O", 0.211, 0.423, 0.3936], ["H", 0.7264, 0.8706, 0.2671], ["H", 0.6067, 0.0695, 0.2172], ["H", 0.5849, 0.7211, 0.2621], ["H", 0.831, 0.6965, 0.3019], ["H", 0.4961, 0.9695, 0.877], ["H", 0.1643, 0.8797, 0.8535], ["H", 0.9035, 0.3089, 0.8898], ["H", 0.6964, 0.5563, 0.8769]]}, "definitions": "The barrier for holes is the channel's valence edge less the insulator's, and that for electrons is the insulator's conduction edge less the channel's. By our own rule, the glass's valence edge passes over one filled level for every 20 anions, which in oxides usually puts it 0.2 to 0.7 eV under the highest, and with nitrogen can put it further. Its conduction edge passes over up to as many empty levels that are spread over fewer than ten atoms.", "run_times": ["r²SCAN and HSE06 on the channel in our DFT code, 2 runs (3 to 12 atoms): 24 to 45 s each on 16 vCPUs (AMD EPYC, Intel Xeon).", "melt, quench and vibrations of the glass with PET-MAD, 6 runs (101 atoms): 1,471 to 3,587 s each on 4 vCPUs (AMD EPYC).", "r²SCAN relaxation of the glass in our DFT code, 6 runs (101 atoms): 143 to 1,300 s each on 16 vCPUs (AMD EPYC, Intel Xeon).", "levels of the glass in our DFT code, once with HSE06 and twice with dielectric-dependent PBE0, 6 runs (101 atoms): 214 to 503 s each on 16 vCPUs (AMD EPYC, Intel Xeon).", "melt and quench of the film with PET-MAD, 16 runs (130 atoms): 1,926 to 2,687 s each on 4 vCPUs (AMD EPYC).", "relaxation of the sheet on the film with PET-MAD and D3, 16 runs (166 atoms): 415 to 777 s each on 4 vCPUs (AMD EPYC).", "r²SCAN+rVV10 relaxation of the stack in our DFT code, 16 runs (166 atoms): 71 to 178 s each on 16 vCPUs (AMD EPYC, Intel Xeon)."]}